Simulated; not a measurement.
{"formula": "NaMgCo2F8", "space_group": "Cmmm", "property": "magnetic ground state among collinear orders", "method": {"name": "r²SCAN+U (U = 2.3 eV on Co)", "program": "dft", "known_error": "On oxides and halides with a U in our tests, it told rightly whether a magnet has a net moment or is an antiferromagnet in 158 of 184, missed measured ordered moments by 0.3 μB on average, and gave an order to 10 of 11 that really have none. Its competing phases and elements may have used any of our builds. Put on one zero, their energies agreed within 0.13 meV per atom in nine of ten, but about one magnetic run in fifty ended in another state."}, "notes": ["The moments are spins alone, and a site's is that within a sphere whose radius is about 0.4 of its atom's shortest bond.", "A label such as F1 counts that element's sites, in the structure's order.", "In our tests on five chlorides and bromides, the gap in r²SCAN with a U was up to 1.5 eV too narrow. We have tested no fluoride, whose gap may be several eV too narrow."], "caution": "Some of these results are doubtful; see the notes after them.", "values": {"magnetic_order": "antiferromagnetic", "kind_of_order_is_decided_in_this_method": true, "net_moment_μB_per_formula_unit": 0.0, "site_moments_μB": {"Co": [2.91, -2.91], "F1": [0.13, -0.13], "F2": [0.08, -0.08], "F3": [0.08, -0.08]}, "list_of_orders": [{"order": "the ground state's order (spins opposed in none of the Co–Co pairs at 3.15 Å, half at 4.70 Å, all at 6.54 Å and all at 6.75 Å)", "energy_meV_per_magnetic_atom": -1.3}, {"order": "spins opposed in none of the Co–Co pairs at 3.15 Å, half at 4.70 Å, all at 6.54 Å and none at 6.75 Å", "energy_meV_per_magnetic_atom": -1.3}, {"order": "spins opposed in none of the Co–Co pairs at 3.15 Å, all at 4.70 Å, none at 6.54 Å and none at 6.75 Å", "energy_meV_per_magnetic_atom": -1.1}, {"order": "spins opposed in none of the Co–Co pairs at 3.15 Å, half at 4.70 Å, none at 6.54 Å and all at 6.75 Å", "energy_meV_per_magnetic_atom": -0.5}, {"order": "parallel spins", "energy_meV_per_magnetic_atom": 0}, {"order": "spins opposed in all of the Co–Co pairs at 3.15 Å, half at 4.70 Å, all at 6.54 Å and all at 6.75 Å", "energy_meV_per_magnetic_atom": 0.6}]}, "structure": {"cell": {"a": 6.544, "b": 6.753, "c": 6.324}, "sites": [["Na", "2a", 0, 0, 0], ["Mg", "2d", 0, 0, 0.5], ["Co", "4l", 0, 0.5, 0.2512], ["F", "4i", 0, 0.3226, 0], ["F", "4j", 0, 0.3038, 0.5], ["F", "8o", 0.2086, 0, 0.2746]], "relaxed_in": "r²SCAN+U (U = 2.3 eV on Co)", "starting_structure": "a calculated one from the Alexandria database"}, "ground_state": {"method": "r²SCAN+U", "program": "dft", "energy_above_hull_meV_per_atom": 30}, "notes_on_the_results": {"notes": ["By their coarse meshes of k-points, the list's energies can be several meV off.", "Spins are parallel out to 3.18 Å, and opposed in half of the Co–Co pairs at 4.70 Å and in half at 5.66 Å. The spins form alternating (110) layers, 4.7 Å apart.", "This is the lowest state found from 16 collinear starts. The list's distances and energies, per Co, are from rougher runs with fewer k-points, on the structure relaxed from parallel spins. With the full k-points, and relaxed only where that promised a gain, this state lies 1.3 meV per Co below parallel spins. Relaxing this order promised next to no gain, so its structure is the one to which the parallel start relaxed. The list leaves out further states, from +1.4 up.", "The electrons with a U may settle in several states, and this is the lowest that a search found in this cell."]}}